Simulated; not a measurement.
{"formula": "Cr3Se2S2", "space_group": "C2/m", "property": "band gap", "method": {"name": "HSE06, without phonons or spin–orbit coupling", "program": "dft", "known_error": "In our tests HSE06 and r²SCAN disagreed on which magnets are half-metals, as on Co₂MnSi and Co₂FeSi, and we have no test of one spin's gap against measurement."}, "notes": ["HSE06 exaggerates a metal's splitting of the spins, and can make a half-metal of one that really has no such gap, or no moments.", "The calculation keeps the crystal's symmetry, so it could miss a gap that needs orbitals or charges to order, or atoms to pair.", "The remaining notes are on the crystal's structure and ground state.", "Without a U, r²SCAN can turn an insulating sulfide or selenide with moments into a metal, as r²SCAN did GaV₄S₈ in our tests, though most such metals had no gap in HSE06 either.", "r²SCAN can give a metal moments that are too large, or that the real one lacks, and can choose the wrong order.", "r²SCAN's large moments on Cr made several metals' volumes over 5% too large in our tests."], "structure": {"cell": {"a": 13.129, "b": 3.61, "c": 6.24, "beta": 116.73}, "sites": [["Cr", "2a", 0, 0, 0], ["Cr", "4i", 0.2637, 0, 0.2377], ["Se", "4i", 0.367, 0, 0.7029], ["S", "4i", 0.1312, 0, 0.8183]], "relaxed_in": "r²SCAN", "starting_structure": "a calculated one from the Alexandria database"}, "values": {"band_gap_eV": 0.0, "gap_of_one_spin_eV": 2.43}, "ground_state": {"method": "r²SCAN", "program": "dft", "energy_above_hull_meV_per_atom": 0, "band_gap_eV": 0.0, "magnetic_order": "ferromagnetic"}, "notes_on_the_results": {"notes": ["The valence and conduction bands overlap, by at least 0.52 eV.", "It is a half-metal in HSE06: the minority spin has a gap of 2.43 eV, with the Fermi level about 1.5 eV above the gap's lower edge.", "In r²SCAN it is a half-metal too."]}, "run_times": {"this_property": ["HSE06 single point with band energies, 2 runs (7 atoms, 135 k-points, bands at 14 k-points, spin-polarised): 52 to 70 s each on 16 vCPUs (AMD EPYC).", "PBEsol+U single point, 6 runs (7 atoms, 30 k-points, spin-polarised): 5 to 9 s each on 4 vCPUs, summing to 41 s.", "PBEsol+U search for the lowest filling of the orbitals (7 atoms, 30 k-points, spin-polarised, light settings): 81 s on 4 vCPUs (AMD EPYC).", "Together these used 41 vCPU-minutes."]}}